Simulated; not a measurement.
{"title": "Infrared bands before and after a step. First ligand exchange, on β-Si₃N₄(0001) with 6.0 NH₂ and 6.0 NH per nm²: Ru(EtCp)(dmpd) binds at N–H and loses dmpd as Hdmpd", "sort": "first ligand exchange", "process": "Steps of this sort occur in a precursor's half-cycle of atomic layer deposition. These molecules and this surface are one of many combinations that were calculated for comparison, and need not be a working process.", "equation": "N–H* + Ru(EtCp)(dmpd) → N–Ru(EtCp)* + Hdmpd", "notation": "A star marks what is bound to the surface. EtCp is ethylcyclopentadienyl and dmpd is 2,4-dimethylpentadienyl.", "surface": "β-Si₃N₄(0001) with 6.0 NH₂ and 6.0 NH per nm²", "molecules": ["Ru(EtCp)(dmpd), (2,4-dimethylpentadienyl)(ethylcyclopentadienyl)ruthenium (DER)", "Hdmpd, 2,4-dimethyl-1,3-pentadiene"], "series": [{"series": "on several surfaces: Ru(EtCp)(dmpd) binds at X–H and loses dmpd as Hdmpd", "what_changes": "the surface", "here": "β-Si₃N₄(0001) with 6.0 NH₂ and 6.0 NH per nm²"}], "method": {"structures": "The slab was cut from the bulk crystal, with five atomic planes. Its lowest layers are held at the bulk's places, and their cut bonds are capped with H. Its top was annealed with the learned potential PET-MAD-S 1.6, and r²SCAN+rVV10 then chose among several forms. The cell has r²SCAN+rVV10's own lattice constants. The crystal's own narrow channels run straight through the slab, to its held back. A learned potential (or in a few steps a rule) proposed the step's product, and r²SCAN+rVV10 in our DFT code relaxed it and the surface before the step. Lower forms may exist. The periodic cell is 13.16 by 13.16 Å at 120°, with about 10 Å of vacuum along z. For this record each method relaxed all but the 60 held atoms again, in that same cell, by our quasi-Newton optimiser on VASP's forces, to 0.015 eV/Å unless a doubt says otherwise.", "dft": "Plane-wave PAW DFT in VASP 6.6.1, with a cutoff of 520 eV, the Γ point alone, Gaussian smearing of 0.01 eV, a dipole correction, and no spin unless a note says so. A value is r²SCAN+rVV10's unless it names another method.", "vibrations": "Each method's force constants are from central differences of its forces, at ±0.03 Å, or ±0.015 Å for an H on C, N, O, F or another H. Only the atoms whose positions are listed move: the added and the reacting groups, some other groups whose bond to H the step stretches, shortens or turns, and some of the atoms that hold them. The others are held in place, and atoms that a translation of the slab relates share their constants.", "bands": "A band gathers nearby modes with one assignment, and gives their summed intensity and their mean wavenumber, weighted by the intensities of r²SCAN+rVV10's modes. Another method's modes, and those with every moving H replaced by D, are matched by overlap, and left out where that is poor. Modes under 300 cm⁻¹ aren't given, nor the slab's own, nor most that are dark because like groups move out of phase. A band's coupling is the kinetic energy that the held neighbours would have as free masses, as a share of its own. It's stated from 4%, where the band is less sure, and the band is left out from 8%, or from 30% for a ligand's own motion. Some that are given still lie among the slab's own phonons, and would mix with them.", "assignments": "Our code makes the assignments, by each bond's share of the potential energy and the bends' kinetic energies. Shares are rough for bends, and for bonds in a ring or a bridge, so a name with a share under half is unsure too. “On” lists a group's bonded neighbours, and a dash says nothing of a bond's order. Symmetric and antisymmetric compare a bridge's bonds to like atoms, and otherwise the like bonds of the atom that is named first. A skeletal bend changes the directions of the named atom's bonds to heavy atoms. Its share is scaled down above 1100 cm⁻¹, where such motion is mostly recoil. A group is called hydrogen-bonded if its H points towards a C, N, O or F within 2.2 Å, and weakly so within 2.6 Å. Those limits are 2.3 and 2.9 Å for a heavier chalcogen or halogen, and 1.8 and 2.05 Å for a hydride. A force constant is the Cartesian one between the bond's two atoms, along the bond, and not a valence one.", "intensities": "An intensity is the usual double-harmonic one, per mole of cells, for only the named directions of the field. The normal one is from the slope of the whole cell's dipole, so it includes the slab's screening, and is that for a field in the vacuum. That slope is found from the forces in fields of ±0.1 V/Å in PBEsol, and otherwise from the displacements. The in-plane one sums both directions, from PBEsol's Born charges by perturbation theory, with no dipole correction. These are rough on so few k-points, and what their sum misses zero by is taken off the slab's own heavy atoms. ", "anharmonicity": "“With anharmonicity” is an estimate for stretches of H, which takes each bond as a Morse oscillator whose exponent is from DFT's forces at ±0.06 Å, with one exponent for all of a carbon's H. It's rough for hydrogen-bonded groups."}, "known_errors": ["Against 27 measured bands of groups on oxides and nitrides, mostly as powders or films, r²SCAN+rVV10's wavenumbers (with anharmonicity for stretches of H, and otherwise harmonic) are a median 1.5% off, or 27 cm⁻¹, with 11 too high. 25 are within 6%, and the worst is 9% off. Of 24 differences of 20 cm⁻¹ or more between like bands, 19 have the right sign, and their median error is 60%. 2 more measured bands couldn't be matched with a calculated one. 1 hadn't finished, and couldn't turn the verdict. That missed our marks, which were a median of 2.5%, nine in ten within 6%, four signs in five, and differences to 50%.", "Intensities weren't checked on surfaces. In 21 measured bands of 8 small gases, r²SCAN+rVV10's are a median 18% off, and lie between 0.7 and 1.6 times the measured ones, which are themselves unsure by 10 to 20%.", "On 10 structures, letting one more shell of atoms move moved the bands above 1200 cm⁻¹ by a median of under 0.1% (at most 0.9%), and moved or split the lower ones by a median 0.7% (at most 7.4%). The former's intensities of over 10 km/mol changed by a median of under 1% (at most 87%).", "On 10 structures, a cutoff of 800 eV with finer grids (or on a metal a finer k-mesh and semicore shells) moved the bands above 1200 cm⁻¹ by a median 0.4% (at most 0.9%), and moved or split the lower ones by a median 0.2% (at most 2.1%). The former's intensities of over 10 km/mol changed by a median 3% (at most 25%).", "Wavenumbers are unscaled, and are for this one structure at rest, with its periodic images moving in phase. Overtones, Fermi resonances, line widths, temperature, other conformers and sites, and coupling to groups that are held are all left out."], "before_the_step": {"moving_atoms": "Si₃N₄H₇", "modes_given": "18 of 42", "bands": [{"assignment": "antisymmetric N–H stretch of weakly hydrogen-bonded NH₂ on Si", "at": "N134 N143 N152", "modes": 3, "harmonic_per_cm": {"r²SCAN+rVV10": 3600, "rev-vdW-DF2": 3491, "PBEsol": 3509}, "with_anharmonicity_per_cm": 3441, "harmonic_with_D_per_cm": 2654, "bond_Å": {"r²SCAN+rVV10": 1.011, "rev-vdW-DF2": 1.021, "PBEsol": 1.023}, "force_constant_eV_per_Å2": 41.8, "hydrogen_bond": "2.24 Å from H to N"}, {"assignment": "symmetric N–H stretch of weakly hydrogen-bonded NH₂ on Si", "at": "N134 N143 N152", "modes": 3, "harmonic_per_cm": {"r²SCAN+rVV10": 3498, "rev-vdW-DF2": 3391, "PBEsol": 3366}, "with_anharmonicity_per_cm": 3339, "harmonic_with_D_per_cm": 2529, "normal_intensity_km_per_mol": {"r²SCAN+rVV10": 0.0, "rev-vdW-DF2": 0.0, "PBEsol": 5.8}, "bond_Å": {"r²SCAN+rVV10": 1.011, "rev-vdW-DF2": 1.021, "PBEsol": 1.023}, "force_constant_eV_per_Å2": 41.8, "hydrogen_bond": "2.24 Å from H to N"}, {"assignment": "N–H stretch of weakly hydrogen-bonded NH on two Si", "at": "N104", "modes": 1, "harmonic_per_cm": {"r²SCAN+rVV10": 3395, "rev-vdW-DF2": 3261, "PBEsol": 3162}, "with_anharmonicity_per_cm": 3222, "harmonic_with_D_per_cm": 2480, "bond_Å": {"r²SCAN+rVV10": 1.021, "rev-vdW-DF2": 1.032, "PBEsol": 1.04}, "force_constant_eV_per_Å2": 38.1, "hydrogen_bond": "2.24 Å from H to N"}, {"assignment": "scissor of NH₂ on Si", "at": "N134 N143 N152", "modes": 3, "harmonic_per_cm": {"r²SCAN+rVV10": 1531, "rev-vdW-DF2": 1481, "PBEsol": 1443}, "range_per_cm": [1525, 1533], "by_field_per_cm": {"normal": 1533, "in_plane": 1526}, "harmonic_with_D_per_cm": 1148}, {"assignment": "bend of NH on two Si", "at": "N104", "modes": 1, "harmonic_per_cm": {"r²SCAN+rVV10": 1213, "rev-vdW-DF2": 1188, "PBEsol": 1186}}, {"assignment": "rock of NH₂ on Si", "at": "N134 N143 N152", "modes": 3, "harmonic_per_cm": {"r²SCAN+rVV10": 876, "rev-vdW-DF2": 863, "PBEsol": 874}, "range_per_cm": [875, 910], "by_field_per_cm": {"normal": 902, "in_plane": 876}, "harmonic_with_D_per_cm": 697, "normal_intensity_km_per_mol": {"r²SCAN+rVV10": 6.5, "rev-vdW-DF2": 4.6, "PBEsol": 3.4}, "in_plane_intensity_km_per_mol": {"PBEsol": 380}}, {"assignment": "Si–N stretch of NH₂ on Si", "at": "N134 N143 N152", "modes": 3, "harmonic_per_cm": {"r²SCAN+rVV10": 836, "rev-vdW-DF2": 810, "PBEsol": 826}, "range_per_cm": [833, 847], "by_field_per_cm": {"normal": 847, "in_plane": 834}, "harmonic_with_D_per_cm": 795, "bond_Å": {"r²SCAN+rVV10": 1.728, "rev-vdW-DF2": 1.741, "PBEsol": 1.732}, "force_constant_eV_per_Å2": 20.2}, {"assignment": "bend of NH on two Si", "at": "N104", "share_percent": 78, "coupling_percent": 4, "modes": 1, "harmonic_per_cm": {"r²SCAN+rVV10": 772, "rev-vdW-DF2": 781}, "normal_intensity_km_per_mol": {"r²SCAN+rVV10": 0.1, "rev-vdW-DF2": 0.0}}], "strongest_left_out_for_their_coupling": ["torsion of NH₂ on Si", "wag of NH₂ on Si", "antisymmetric Si–N stretch of NH on two Si", "symmetric Si–N stretch of NH on two Si", "skeletal bend at NH on two Si"], "agreement": "rev-vdW-DF2's wavenumbers lie a mean 2.3% below r²SCAN+rVV10's, and it agrees on the order of 5 of 5 pairs of bands 20 to 200 cm⁻¹ apart. PBEsol's wavenumbers lie a mean 3.2% below r²SCAN+rVV10's, and it agrees on the order of 3 of 3 pairs of bands 20 to 200 cm⁻¹ apart."}, "after_the_step": {"moving_atoms": "RuSi₃C₇H₁₅N₄", "modes_given": "56 of 90", "bands": [{"assignment": "antisymmetric N–H stretch of weakly hydrogen-bonded NH₂ on Si", "at": "N152", "modes": 1, "harmonic_per_cm": {"r²SCAN+rVV10": 3590, "rev-vdW-DF2": 3486, "PBEsol": 3468}, "with_anharmonicity_per_cm": 3428, "harmonic_with_D_per_cm": 2644, "bond_Å": {"r²SCAN+rVV10": 1.01, "rev-vdW-DF2": 1.019, "PBEsol": 1.022}, "force_constant_eV_per_Å2": 41.9, "hydrogen_bond": "2.22 Å from H to N"}, {"assignment": "antisymmetric N–H stretch of hydrogen-bonded NH₂ on Si", "at": "N143", "modes": 1, "harmonic_per_cm": {"r²SCAN+rVV10": 3561, "rev-vdW-DF2": 3452, "PBEsol": 3415}, "with_anharmonicity_per_cm": 3396, "harmonic_with_D_per_cm": 2620, "bond_Å": {"r²SCAN+rVV10": 1.012, "rev-vdW-DF2": 1.021, "PBEsol": 1.026}, "force_constant_eV_per_Å2": 41.3, "hydrogen_bond": "2.14 Å from H to N"}, {"assignment": "N–H stretch of weakly hydrogen-bonded NH on Ru and Si", "at": "N134", "modes": 1, "harmonic_per_cm": {"r²SCAN+rVV10": 3527, "rev-vdW-DF2": 3415, "PBEsol": 3424}, "with_anharmonicity_per_cm": 3362, "harmonic_with_D_per_cm": 2581, "bond_Å": {"r²SCAN+rVV10": 1.012, "rev-vdW-DF2": 1.022, "PBEsol": 1.023}, "force_constant_eV_per_Å2": 41.6, "hydrogen_bond": "2.35 Å from H to N"}, {"assignment": "symmetric N–H stretch of weakly hydrogen-bonded NH₂ on Si", "at": "N152", "modes": 1, "harmonic_per_cm": {"r²SCAN+rVV10": 3451, "rev-vdW-DF2": 3337, "PBEsol": 3337}, "with_anharmonicity_per_cm": 3284, "harmonic_with_D_per_cm": 2498, "bond_Å": {"r²SCAN+rVV10": 1.014, "rev-vdW-DF2": 1.024, "PBEsol": 1.025}, "force_constant_eV_per_Å2": 40.5, "hydrogen_bond": "2.59 Å from H to C"}, {"assignment": "symmetric N–H stretch of hydrogen-bonded NH₂ on Si", "at": "N143", "modes": 1, "harmonic_per_cm": {"r²SCAN+rVV10": 3421, "rev-vdW-DF2": 3306, "PBEsol": 3289}, "with_anharmonicity_per_cm": 3248, "harmonic_with_D_per_cm": 2477, "bond_Å": {"r²SCAN+rVV10": 1.015, "rev-vdW-DF2": 1.026, "PBEsol": 1.029}, "force_constant_eV_per_Å2": 39.4, "hydrogen_bond": "2.33 Å from H to C"}, {"assignment": "N–H stretch of weakly hydrogen-bonded NH on two Si", "at": "N104", "modes": 1, "harmonic_per_cm": {"r²SCAN+rVV10": 3402, "rev-vdW-DF2": 3269, "PBEsol": 3208}, "with_anharmonicity_per_cm": 3230, "harmonic_with_D_per_cm": 2485, "bond_Å": {"r²SCAN+rVV10": 1.02, "rev-vdW-DF2": 1.032, "PBEsol": 1.037}, "force_constant_eV_per_Å2": 38.3, "hydrogen_bond": "2.26 Å from H to N"}, {"assignment": "C–H stretch of CH on two C and Ru", "at": "C161 C165 C166 C167", "modes": 4, "harmonic_per_cm": {"r²SCAN+rVV10": 3196, "rev-vdW-DF2": 3111, "PBEsol": 3122}, "range_per_cm": [3182, 3209], "with_anharmonicity_per_cm": 3067, "harmonic_with_D_per_cm": 2367, "normal_intensity_km_per_mol": {"r²SCAN+rVV10": 2.8, "rev-vdW-DF2": 3.1, "PBEsol": 2.4}, "in_plane_intensity_km_per_mol": {"PBEsol": 25}, "bond_Å": {"r²SCAN+rVV10": 1.082, "rev-vdW-DF2": 1.091, "PBEsol": 1.093}, "force_constant_eV_per_Å2": 33.3}, {"assignment": "antisymmetric C–H stretch of CH₃ on C", "at": "C164", "modes": 2, "harmonic_per_cm": {"r²SCAN+rVV10": 3086, "rev-vdW-DF2": 3001, "PBEsol": 3025}, "range_per_cm": [3082, 3100], "by_field_per_cm": {"normal": 3099, "in_plane": 3083}, "with_anharmonicity_per_cm": 2958, "harmonic_with_D_per_cm": 2285, "normal_intensity_km_per_mol": {"r²SCAN+rVV10": 7.9, "rev-vdW-DF2": 7.0, "PBEsol": 7.8}, "in_plane_intensity_km_per_mol": {"PBEsol": 39}, "bond_Å": {"r²SCAN+rVV10": 1.094, "rev-vdW-DF2": 1.102, "PBEsol": 1.103}, "force_constant_eV_per_Å2": 29.7}, {"assignment": "antisymmetric C–H stretch of CH₂ on two C", "at": "C163", "modes": 1, "harmonic_per_cm": {"r²SCAN+rVV10": 3025, "rev-vdW-DF2": 2941, "PBEsol": 2960}, "with_anharmonicity_per_cm": 2894, "harmonic_with_D_per_cm": 2238, "normal_intensity_km_per_mol": {"r²SCAN+rVV10": 3.4, "rev-vdW-DF2": 3.0, "PBEsol": 3.0}, "in_plane_intensity_km_per_mol": {"PBEsol": 12}, "bond_Å": {"r²SCAN+rVV10": 1.097, "rev-vdW-DF2": 1.106, "PBEsol": 1.107}, "force_constant_eV_per_Å2": 28.5}, {"assignment": "symmetric C–H stretch of CH₃ on C", "at": "C164", "modes": 1, "harmonic_per_cm": {"r²SCAN+rVV10": 3012, "rev-vdW-DF2": 2934, "PBEsol": 2948}, "with_anharmonicity_per_cm": 2885, "harmonic_with_D_per_cm": 2164, "normal_intensity_km_per_mol": {"r²SCAN+rVV10": 0.0, "rev-vdW-DF2": 0.1, "PBEsol": 0.2}, "in_plane_intensity_km_per_mol": {"PBEsol": 30}, "bond_Å": {"r²SCAN+rVV10": 1.094, "rev-vdW-DF2": 1.102, "PBEsol": 1.103}, "force_constant_eV_per_Å2": 29.6}, {"assignment": "symmetric C–H stretch of CH₂ on two C", "at": "C163", "modes": 1, "harmonic_per_cm": {"r²SCAN+rVV10": 2978, "rev-vdW-DF2": 2896, "PBEsol": 2914}, "with_anharmonicity_per_cm": 2847, "harmonic_with_D_per_cm": 2170, "normal_intensity_km_per_mol": {"r²SCAN+rVV10": 19, "rev-vdW-DF2": 19, "PBEsol": 14}, "in_plane_intensity_km_per_mol": {"PBEsol": 18}, "bond_Å": {"r²SCAN+rVV10": 1.099, "rev-vdW-DF2": 1.108, "PBEsol": 1.11}, "force_constant_eV_per_Å2": 28.0}, {"assignment": "scissor of NH₂ on Si", "at": "N143 N152", "modes": 2, "harmonic_per_cm": {"r²SCAN+rVV10": 1510, "rev-vdW-DF2": 1457, "PBEsol": 1406}, "range_per_cm": [1507, 1511], "harmonic_with_D_per_cm": 1134}, {"assignment": "antisymmetric deformation of CH₃ on C", "at": "C164", "share_percent": 45, "mixed_with": "bend of CH on two C and Ru (15%)", "modes": 3, "harmonic_per_cm": {"r²SCAN+rVV10": 1485, "rev-vdW-DF2": 1443, "PBEsol": 1434}, "range_per_cm": [1473, 1493], "by_field_per_cm": {"normal": 1477, "in_plane": 1487}, "normal_intensity_km_per_mol": {"r²SCAN+rVV10": 5.9, "rev-vdW-DF2": 7.2, "PBEsol": 7.3}, "in_plane_intensity_km_per_mol": {"PBEsol": 18}}, {"assignment": "scissor of CH₂ on two C", "at": "C163", "share_percent": 75, "modes": 1, "harmonic_per_cm": {"r²SCAN+rVV10": 1456, "rev-vdW-DF2": 1413, "PBEsol": 1392}, "normal_intensity_km_per_mol": {"r²SCAN+rVV10": 0.3, "rev-vdW-DF2": 0.3, "PBEsol": 0.2}, "in_plane_intensity_km_per_mol": {"PBEsol": 3.8}}, {"assignment": "bend of CH on two C and Ru", "at": "C167", "share_percent": 46, "mixed_with": "C–C stretch of CH on two C and Ru (39%)", "modes": 1, "harmonic_per_cm": {"r²SCAN+rVV10": 1412, "rev-vdW-DF2": 1378, "PBEsol": 1380}, "normal_intensity_km_per_mol": {"r²SCAN+rVV10": 0.1, "rev-vdW-DF2": 0.2, "PBEsol": 0.0}, "in_plane_intensity_km_per_mol": {"PBEsol": 0.3}}, {"assignment": "umbrella of CH₃ on C", "at": "C164", "share_percent": 79, "modes": 1, "harmonic_per_cm": {"r²SCAN+rVV10": 1387, "rev-vdW-DF2": 1352, "PBEsol": 1330}, "normal_intensity_km_per_mol": {"r²SCAN+rVV10": 1.9, "rev-vdW-DF2": 2.0, "PBEsol": 1.1}, "in_plane_intensity_km_per_mol": {"PBEsol": 16}}, {"assignment": "C–C stretch of CH on two C and Ru", "at": "C161 C165 C166 C167", "share_percent": 49, "mixed_with": "bend of CH on two C and Ru (23%)", "modes": 2, "harmonic_per_cm": {"r²SCAN+rVV10": 1380, "rev-vdW-DF2": 1349, "PBEsol": 1357}, "range_per_cm": [1375, 1396], "harmonic_with_D_per_cm": 1333, "normal_intensity_km_per_mol": {"r²SCAN+rVV10": 0.3, "rev-vdW-DF2": 0.3, "PBEsol": 1.0}, "in_plane_intensity_km_per_mol": {"PBEsol": 4.0}, "bond_Å": {"r²SCAN+rVV10": 1.437, "rev-vdW-DF2": 1.442, "PBEsol": 1.44}, "force_constant_eV_per_Å2": 27.0}, {"assignment": "wag of CH₂ on two C", "at": "C163", "share_percent": 31, "mixed_with": "bend of CH on two C and Ru (25%); C–C stretch of CH on two C and Ru (18%)", "modes": 1, "harmonic_per_cm": {"r²SCAN+rVV10": 1333, "rev-vdW-DF2": 1298, "PBEsol": 1291}, "normal_intensity_km_per_mol": {"r²SCAN+rVV10": 4.9, "rev-vdW-DF2": 4.5, "PBEsol": 5.9}, "in_plane_intensity_km_per_mol": {"PBEsol": 5.7}}, {"assignment": "twist of CH₂ on two C", "at": "C163", "share_percent": 49, "mixed_with": "rock of CH₃ on C (21%); bend of CH on two C and Ru (19%)", "modes": 1, "harmonic_per_cm": {"r²SCAN+rVV10": 1282, "rev-vdW-DF2": 1242, "PBEsol": 1227}, "harmonic_with_D_per_cm": 978, "normal_intensity_km_per_mol": {"r²SCAN+rVV10": 0.9, "rev-vdW-DF2": 0.9, "PBEsol": 1.1}, "in_plane_intensity_km_per_mol": {"PBEsol": 3.7}}, {"assignment": "bend of CH on two C and Ru", "at": "C165", "share_percent": 45, "mixed_with": "C–C stretch of CH on two C and Ru (22%)", "modes": 1, "harmonic_per_cm": {"r²SCAN+rVV10": 1236, "rev-vdW-DF2": 1206, "PBEsol": 1205}, "normal_intensity_km_per_mol": {"r²SCAN+rVV10": 0.8, "rev-vdW-DF2": 0.7, "PBEsol": 0.2}, "in_plane_intensity_km_per_mol": {"PBEsol": 3.8}}, {"assignment": "bend of NH on two Si", "at": "N104", "share_percent": 38, "mixed_with": "bend of CH on two C and Ru (20%)", "modes": 2, "harmonic_per_cm": {"r²SCAN+rVV10": 1212, "rev-vdW-DF2": 1182, "PBEsol": 1174}}, {"assignment": "rock of CH₃ on C", "at": "C164", "share_percent": 37, "mixed_with": "C–C stretch of CH₃ on C (17%)", "modes": 2, "harmonic_per_cm": {"r²SCAN+rVV10": 1074, "rev-vdW-DF2": 1044, "PBEsol": 1045}, "range_per_cm": [1067, 1084], "harmonic_with_D_per_cm": 881, "normal_intensity_km_per_mol": {"r²SCAN+rVV10": 0.1, "rev-vdW-DF2": 0.2, "PBEsol": 0.7}, "in_plane_intensity_km_per_mol": {"PBEsol": 1.7}}, {"assignment": "bend of NH on Ru and Si", "at": "N134", "share_percent": 48, "mixed_with": "bend of CH on two C and Ru (22%)", "modes": 1, "harmonic_per_cm": {"r²SCAN+rVV10": 1029, "rev-vdW-DF2": 1005, "PBEsol": 996}}, {"assignment": "bend of CH on two C and Ru", "at": "C161 C165 C166 C167", "share_percent": 55, "mixed_with": "C–C stretch of CH on two C and Ru (23%)", "modes": 3, "harmonic_per_cm": {"r²SCAN+rVV10": 1024, "rev-vdW-DF2": 998, "PBEsol": 991}, "range_per_cm": [1020, 1061]}, {"assignment": "C–C stretch of CH₃ on C", "at": "C164", "share_percent": 39, "mixed_with": "rock of CH₃ on C (17%); bend of CH on two C and Ru (17%)", "modes": 1, "harmonic_per_cm": {"r²SCAN+rVV10": 985, "rev-vdW-DF2": 960, "PBEsol": 960}, "normal_intensity_km_per_mol": {"r²SCAN+rVV10": 0.7, "rev-vdW-DF2": 0.4, "PBEsol": 2.0}, "bond_Å": {"r²SCAN+rVV10": 1.524, "rev-vdW-DF2": 1.529, "PBEsol": 1.52}, "force_constant_eV_per_Å2": 18.3}, {"assignment": "rock of NH₂ on Si", "at": "N143 N152", "share_percent": 73, "mixed_with": "bend of CH on two C and Ru (17%)", "modes": 2, "harmonic_per_cm": {"r²SCAN+rVV10": 907, "rev-vdW-DF2": 890, "PBEsol": 894}, "range_per_cm": [892, 921], "by_field_per_cm": {"normal": 919, "in_plane": 906}, "harmonic_with_D_per_cm": 717}, {"assignment": "Si–N stretch of NH on Ru and Si", "at": "N134", "share_percent": 56, "modes": 1, "harmonic_per_cm": {"r²SCAN+rVV10": 894, "rev-vdW-DF2": 866, "PBEsol": 873}, "bond_Å": {"r²SCAN+rVV10": 1.702, "rev-vdW-DF2": 1.715, "PBEsol": 1.713}, "force_constant_eV_per_Å2": 22.0}, {"assignment": "bend of CH on two C and Ru", "at": "C161 C165 C166 C167", "share_percent": 62, "mixed_with": "skeletal bend at CH on two C and Ru (9%)", "modes": 6, "harmonic_per_cm": {"r²SCAN+rVV10": 861, "rev-vdW-DF2": 837, "PBEsol": 838}, "range_per_cm": [807, 904], "by_field_per_cm": {"normal": 856, "in_plane": 864}, "harmonic_with_D_per_cm": 695}, {"assignment": "Si–N stretch of NH₂ on Si", "at": "N143 N152", "share_percent": 78, "mixed_with": "motion of the slab's own bonds (16%)", "modes": 2, "harmonic_per_cm": {"r²SCAN+rVV10": 858, "rev-vdW-DF2": 834, "PBEsol": 851}, "range_per_cm": [855, 861], "harmonic_with_D_per_cm": 812, "bond_Å": {"r²SCAN+rVV10": 1.716, "rev-vdW-DF2": 1.727, "PBEsol": 1.718}, "force_constant_eV_per_Å2": 21.2}, {"assignment": "rock of CH₂ on two C", "at": "C163", "share_percent": 33, "mixed_with": "rock of CH₃ on C (22%)", "modes": 1, "harmonic_per_cm": {"r²SCAN+rVV10": 788, "rev-vdW-DF2": 775, "PBEsol": 753}, "harmonic_with_D_per_cm": 607}, {"assignment": "bend of NH on Ru and Si", "at": "N134", "share_percent": 29, "mixed_with": "bend of NH on two Si (25%); rock of CH₂ on two C (17%)", "modes": 1, "harmonic_per_cm": {"r²SCAN+rVV10": 777, "rev-vdW-DF2": 761}, "normal_intensity_km_per_mol": {"r²SCAN+rVV10": 0.1, "rev-vdW-DF2": 1.0}}, {"assignment": "Ru–N stretch of NH on Ru and Si", "at": "N134", "share_percent": 42, "mixed_with": "skeletal bend at Si on four N (22%)", "coupling_percent": 7, "modes": 1, "harmonic_per_cm": {"r²SCAN+rVV10": 671, "rev-vdW-DF2": 663, "PBEsol": 652}, "bond_Å": {"r²SCAN+rVV10": 1.938, "rev-vdW-DF2": 1.938, "PBEsol": 1.932}, "force_constant_eV_per_Å2": 14.0}, {"assignment": "skeletal bend at C on three C and Ru", "at": "C162", "share_percent": 41, "modes": 1, "harmonic_per_cm": {"r²SCAN+rVV10": 644, "rev-vdW-DF2": 625, "PBEsol": 622}, "normal_intensity_km_per_mol": {"r²SCAN+rVV10": 0.8, "rev-vdW-DF2": 1.7, "PBEsol": 2.5}}, {"assignment": "skeletal bend at C on three C and Ru", "at": "C162", "share_percent": 24, "mixed_with": "C–C stretch of CH₂ on two C (17%); antisymmetric Ru–C stretch of CH on two C and Ru (16%)", "modes": 1, "harmonic_per_cm": {"r²SCAN+rVV10": 600, "rev-vdW-DF2": 580, "PBEsol": 585}, "harmonic_with_D_per_cm": 537, "normal_intensity_km_per_mol": {"r²SCAN+rVV10": 0.3, "rev-vdW-DF2": 0.2, "PBEsol": 0.0}, "in_plane_intensity_km_per_mol": {"PBEsol": 0.5}}, {"assignment": "skeletal bend at CH on two C and Ru", "at": "C161 C165 C166", "share_percent": 54, "mixed_with": "antisymmetric Ru–C stretch of CH on two C and Ru (25%)", "modes": 1, "harmonic_per_cm": {"r²SCAN+rVV10": 577, "rev-vdW-DF2": 556, "PBEsol": 563}, "harmonic_with_D_per_cm": 521, "normal_intensity_km_per_mol": {"r²SCAN+rVV10": 0.7, "rev-vdW-DF2": 1.0, "PBEsol": 0.7}}, {"assignment": "Ru–C stretch of CH on two C and Ru", "at": "C165", "share_percent": 41, "mixed_with": "Ru–C stretch of C on three C and Ru (22%)", "coupling_percent": 8, "modes": 1, "harmonic_per_cm": {"r²SCAN+rVV10": 470, "rev-vdW-DF2": 461, "PBEsol": 468}, "harmonic_with_D_per_cm": 438, "bond_Å": {"r²SCAN+rVV10": 2.093, "rev-vdW-DF2": 2.103, "PBEsol": 2.09}, "force_constant_eV_per_Å2": 9.7}, {"assignment": "symmetric Ru–C stretch of CH on two C and Ru", "at": "C166 C167", "share_percent": 31, "mixed_with": "skeletal bend at Ru on five C and N (18%)", "coupling_percent": 7, "modes": 1, "harmonic_per_cm": {"r²SCAN+rVV10": 417, "rev-vdW-DF2": 407, "PBEsol": 416}, "harmonic_with_D_per_cm": 384, "normal_intensity_km_per_mol": {"r²SCAN+rVV10": 0.8, "rev-vdW-DF2": 0.4, "PBEsol": 1.8}, "bond_Å": {"r²SCAN+rVV10": 2.15, "rev-vdW-DF2": 2.161, "PBEsol": 2.141}, "force_constant_eV_per_Å2": 7.4}], "strongest_left_out_for_their_coupling": ["wag of NH₂ on Si", "symmetric Si–N stretch of NH on two Si", "bend of NH on Ru and Si", "antisymmetric Si–N stretch of NH on two Si", "torsion of NH₂ on Si", "skeletal bend at NH on two Si"], "agreement": "rev-vdW-DF2's wavenumbers lie a mean 2.7% below r²SCAN+rVV10's, and it agrees on the order of 115 of 115 pairs of bands 20 to 200 cm⁻¹ apart. PBEsol's wavenumbers lie a mean 2.9% below r²SCAN+rVV10's, and it agrees on the order of 105 of 107 pairs of bands 20 to 200 cm⁻¹ apart."}, "difference_spectrum": {"about": "r²SCAN+rVV10's harmonic spectrum of the moving groups alone, after the step less before, for a field along the normal, with Gaussian lines 20 cm⁻¹ wide at half height. These are its largest peaks above 1150 cm⁻¹ that come from the bands given, each as the km/mol of one line of the same height. A band that only shifts makes a loss beside a gain, though one of the two can be too low or too weak to be listed. Gases aren't included. Nor are any groups that were held, whose intensities can change by as much or more, as an adsorbate screens or turns them.", "peaks": [{"per_cm": 3605, "mostly": "antisymmetric N–H stretch of weakly hydrogen-bonded NH₂ on Si"}, {"per_cm": 3586, "mostly": "antisymmetric N–H stretch of weakly hydrogen-bonded NH₂ on Si"}, {"per_cm": 3561, "mostly": "antisymmetric N–H stretch of hydrogen-bonded NH₂ on Si"}, {"per_cm": 3451, "mostly": "symmetric N–H stretch of weakly hydrogen-bonded NH₂ on Si"}, {"per_cm": 3421, "mostly": "symmetric N–H stretch of hydrogen-bonded NH₂ on Si"}, {"per_cm": 3391, "mostly": "N–H stretch of weakly hydrogen-bonded NH on two Si"}, {"per_cm": 3100, "gain": 7.5, "mostly": "antisymmetric C–H stretch of CH₃ on C"}, {"per_cm": 2978, "mostly": "symmetric C–H stretch of CH₂ on two C"}, {"per_cm": 1533, "mostly": "scissor of NH₂ on Si"}, {"per_cm": 1507, "mostly": "scissor of NH₂ on Si"}, {"per_cm": 1474, "gain": 4.9, "mostly": "antisymmetric deformation of CH₃ on C"}, {"per_cm": 1333, "gain": 4.9, "mostly": "wag of CH₂ on two C"}], "held_groups": "By PBEsol's forces in fields of ±0.1 V/Å, and with each bond as a local mode, the held bonds' stretches' summed normal intensity goes from 212 to 166 km/mol for 20 N–H."}, "run_times": ["r²SCAN+rVV10 relaxation in VASP, after a rough warm-up in PBEsol, 2 runs (159 to 175 atoms): 837 to 1,911 s each on 32 vCPUs (AMD EPYC).", "r²SCAN+rVV10 force constants and dipole derivatives by finite differences in VASP, after a rough warm-up in PBEsol, 16 runs (159 to 175 atoms): 1,017 to 10,771 s each on 32 vCPUs (AMD EPYC, Intel Xeon).", "rev-vdW-DF2 relaxation in VASP, after a rough warm-up in PBEsol, 2 runs (159 to 175 atoms): 1,133 to 1,797 s each on 16 vCPUs (AMD EPYC, Intel Xeon).", "rev-vdW-DF2 force constants and dipole derivatives by finite differences in VASP, after a rough warm-up in PBEsol, 12 runs (159 to 175 atoms): 921 to 13,640 s each on 16 vCPUs (AMD EPYC, Intel Xeon).", "PBEsol relaxation in VASP, after a rough warm-up in PBEsol, 2 runs (159 to 175 atoms): 748 to 2,154 s each on 16 vCPUs (AMD EPYC).", "PBEsol force constants and dipole derivatives by finite differences in VASP, after a rough warm-up in PBEsol, 12 runs (159 to 175 atoms): 555 to 8,755 s each on 16 vCPUs (AMD EPYC, Intel Xeon).", "PBEsol Born charges by perturbation theory in VASP, after a rough warm-up in PBEsol, 2 runs (159 to 175 atoms): 2,788 to 4,001 s each on 16 vCPUs (AMD EPYC).", "PBEsol forces in two fields along the normal in VASP, after a rough warm-up in PBEsol, 2 runs (159 to 175 atoms): 367 to 504 s each on 16 vCPUs (AMD EPYC)."]}